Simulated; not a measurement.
{"formula": "Bi2S3", "space_group": "R-3c", "property": "Seebeck coefficient against doping and temperature", "of": {"carriers": "holes"}, "method": {"name": "Boltzmann equation at a constant relaxation time, on HSE06's bands with spin–orbit coupling, as our own script fitted them to its levels and r²SCAN's", "program": "The DFT code and BoltzTraP2 26.3.1", "known_error": "In our tests on 16 doped crystals with gaps under 1 eV in r²SCAN, it missed 66 measured coefficients by 20 μV/K in the median, and nine in ten by under 70."}, "notes": ["BoltzTraP2 interpolated the bands from 173 k-points that symmetry leaves distinct, and misses further points near the edges by about 1 meV.", "Each mass is that of one parabolic band with as many holes and the same conductivity or Seebeck coefficient. Those are of the holes alone, and count the undoped crystal's own among them.", "The values without an axis are for grains of all orientations side by side.", "While one sign of carrier conducts, the coefficient depends on how the relaxation time changes with energy, and not on its length. The second set of values has scattering in proportion to the density of states, which in doped crystals missed measurements by more, nearly always falling short, and sometimes had the wrong sign.", "The highest power factor is sought among the dopings of 10¹⁷ to 10²¹ per cm³ that give the coefficient the carriers' own sign, and leave the Fermi level within 0.5 eV of the gap.", "Doping only moves the Fermi level in the static crystal's bands, which is crude at 10²¹ per cm³. Phonon drag and polarons are left out, and whether the crystal can be so doped or so heated isn't calculated.", "The remaining notes are on the crystal's structure and ground state.", "Without spin–orbit coupling, the gap in r²SCAN+rVV10 of a compound of Pb, Bi or Po can be far wider than the real one, as it is in PbTe and Bi₂Te₃.", "With spin–orbit coupling a gap in r²SCAN+rVV10 is usually too narrow, so it needn't be nearer the real one than the gap without."], "caution": "Some of these results are doubtful; see the notes after them.", "structure": {"cell": {"a": 7.13, "c": 18.655}, "sites": [["Bi", "12c", 0, 0, 0.1493], ["S", "18e", 0.2929, 0, 0.25]], "relaxed_in": "r²SCAN+rVV10", "starting_structure": "a calculated one from the Open Quantum Materials Database"}, "values": {"net_doping_per_cm3": [1e+18, 1e+19, 1e+20, 1e+21], "seebeck_coefficient_microvolt_per_K": {"300 K": [414, 222, 67, null], "600 K": [496, 300, 120, null], "900 K": [417, 346, 161, 54]}, "seebeck_coefficient_with_scattering_by_density_of_states_microvolt_per_K": {"300 K": [364, 180, 47, null], "600 K": [454, 260, 87, null], "900 K": [462, 303, 116, -40]}, "seebeck_coefficient_by_axis_microvolt_per_K": {"a": {"300 K": [415, 223, 66, null], "600 K": [496, 299, 118, null], "900 K": [441, 343, 157, 47]}, "c": {"300 K": [406, 216, 75, null], "600 K": [500, 306, 133, null], "900 K": [297, 358, 181, 76]}}, "conductivity_over_relaxation_time_1e18_per_ohm_m_s": {"300 K": [0.091, 0.9, 8.2, null], "600 K": [0.085, 0.84, 7.8, null], "900 K": [0.11, 0.78, 7.2, 37]}, "conductivity_over_relaxation_time_by_axis_1e18_per_ohm_m_s": {"a": {"300 K": [0.12, 1.2, 11, null], "600 K": [0.11, 1.1, 10, null], "900 K": [0.14, 0.99, 9.1, 43]}, "c": {"300 K": [0.039, 0.37, 3.4, null], "600 K": [0.035, 0.35, 3.4, null], "900 K": [0.055, 0.34, 3.3, 26]}}, "undoped_seebeck_coefficient_microvolt_per_K": {"600 K": 378, "900 K": 249}, "undoped_seebeck_coefficient_with_scattering_by_density_of_states_microvolt_per_K": {"600 K": 714, "900 K": 485}, "undoped_seebeck_coefficient_by_axis_microvolt_per_K": {"a": {"600 K": 479, "900 K": 318}, "c": {"600 K": -28, "900 K": -24}}, "undoped_conductivity_over_relaxation_time_1e18_per_ohm_m_s": {"600 K": 0.0027, "900 K": 0.07}, "undoped_conductivity_over_relaxation_time_by_axis_1e18_per_ohm_m_s": {"a": {"600 K": 0.0032, "900 K": 0.083}, "c": {"600 K": 0.0016, "900 K": 0.042}}, "undoped_carriers_of_each_sign_per_cm3": {"600 K": 2.4e+16, "900 K": 6.7e+17}, "fermi_level_below_the_valence_band_top_eV": {"300 K": [-0.06, 0.01, 0.14, null], "600 K": [-0.17, -0.05, 0.12, null], "900 K": [-0.29, -0.13, 0.09, 0.48]}, "conductivity_mass_in_electron_masses": {"300 K": [0.31, 0.31, 0.34, null], "600 K": [0.33, 0.34, 0.36, null], "900 K": [0.36, 0.37, 0.39, 0.76]}, "seebeck_mass_in_electron_masses": {"300 K": [0.54, 0.54, 0.5, null], "600 K": [0.51, 0.51, 0.49, null], "900 K": [0.5, 0.5, 0.49, 0.6]}, "highest_power_factor_over_relaxation_time_1e10_W_per_m_K2_s": {"300 K": 5.1, "600 K": 12, "900 K": 19}, "doping_at_that_power_factor_per_cm3": {"300 K": 3e+19, "600 K": 6e+19, "900 K": 1e+20}, "seebeck_coefficient_at_that_power_factor_microvolt_per_K": {"300 K": 149, "600 K": 155, "900 K": 161}, "gap_of_these_bands_eV": 0.86}, "ground_state": {"method": "r²SCAN+rVV10", "program": "dft", "energy_above_hull_meV_per_atom": 62, "magnetic_order": "none"}, "notes_on_the_results": {"notes": ["The bands are r²SCAN's, corrected by a fit to HSE06's own levels at 40 k-points. Near the edges the fit misses a point that is left out of it by about 4 meV, on average.", "The bands have a gap of 0.86 eV, against a gap of 0.67 eV in r²SCAN with spin–orbit coupling. HSE06 was made self-consistent on a thin k-mesh, which can widen a narrow gap by about 0.05 eV.", "Within 0.3 eV of their top, the valence bands have maxima at a point near k = (0, 0, 0.5) (2 valleys). Here k is in the reciprocal axes of the conventional cell. Valleys with a barrier of under 15 meV between them count as one.", "The undoped crystal's own electrons and holes change the coefficient by 10 μV/K or more up to 10¹⁸ per cm³ at 900 K, and the second set's often at heavier doping and lower temperature too. Those values hang on the gap, and on giving electrons and holes the same relaxation time.", "The undoped values hang on the gap, and the coefficient above all on the assumption that electrons and holes have the same relaxation time. At 600 K they hold only for a perfect crystal, since a real one's defects can outnumber so few carriers. At 300 K the gap is too wide for the sums to give them.", "A null Seebeck coefficient at one doping is where the Fermi level would lie over 0.5 eV beyond the gap, which wasn't calculated.", "The remaining notes are on the crystal's structure and ground state.", "The crystal lies 62 meV per atom above another structure of this formula, a measured one (COD 9003474) in space group Pnma."]}, "run_times": {"this_property": ["r²SCAN single point, 2 runs (10 atoms): 6 s (50 k-points) and 9 s (162 k-points) on 4 vCPUs (AMD EPYC).", "r²SCAN single point with band energies, 4 runs (10 atoms, 50 k-points): from 8 s (bands at 15 k-points) to 13 s (bands at 39 k-points) on 4 vCPUs (AMD EPYC), summing to 41 s.", "r²SCAN+SOC single point with band energies, 5 runs (10 atoms, 50 k-points): from 6 s (bands at 4 k-points) to 41 s (bands at 93 k-points) on 16 vCPUs (Intel Xeon), summing to 1.8 min.", "Gaussian-process model of a hybrid's correction to the bands, 3 runs: 1 s each on 4 vCPUs (AMD EPYC), summing to 3 s.", "HSE06+SOC single point with band energies, 2 runs (10 atoms, 16 k-points, light settings): 4.2 min (bands at 20 k-points) and 4.3 min (bands at 16 k-points) on 16 vCPUs (Intel Xeon).", "BoltzTraP2, band interpolation and Boltzmann transport (10 atoms, 6 bands, 173 irreducible k-points): 3 s on 4 vCPUs (AMD EPYC).", "BoltzTraP2, band interpolation and search for valleys (10 atoms, 6 bands, 173 irreducible k-points): 2 s on 4 vCPUs (AMD EPYC).", "Together these used 2.8 vCPU-hours."]}}